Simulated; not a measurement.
{"formula": "MgHfF6", "space_group": "R-3", "property": "band gap under pressure", "method": {"name": "r²SCAN, from cells of slightly less and more volume with the shape and atoms relaxed, at 0 K", "program": "dft", "known_error": "In our tests of r²SCAN on nine mostly stiff crystals without moments, the gap's dE/d ln V was on average 1.0 eV from the measured one and its dE/dP 7 meV per GPa, though a soft crystal's error per GPa can be many times that."}, "notes": ["The slopes leave out spin–orbit coupling, which can change them.", "The remaining notes are on the crystal's structure and ground state.", "The gap of a halide in r²SCAN is typically 25 to 35% too narrow, by our tests."], "structure": {"cell": {"a": 5.497, "c": 13.787}, "sites": [["Mg", "3a", 0, 0, 0], ["Hf", "3b", 0, 0, 0.5], ["F", "18f", 0.0021, 0.4387, 0.7496]], "relaxed_in": "r²SCAN", "starting_structure": "a guess, made by putting other elements into another crystal's structure, and relaxing or resizing it with learned potentials"}, "values": {"gap_slope_with_pressure_meV_per_GPa": 491, "gap_slope_with_log_volume_eV": -3.67, "least_direct_gap_slope_with_log_volume_eV": -3.67, "hydrostatic_bulk_modulus_GPa": 7.5}, "ground_state": {"method": "r²SCAN", "program": "dft", "energy_above_hull_meV_per_atom": 0, "band_gap_eV": 8.52, "band_gap_with_spin_orbit_eV": 8.47, "magnetic_order": "none"}, "notes_on_the_results": {"notes": ["With 2% less and more volume (steps of 0.02 in ln V), and the shape and atoms relaxed, the pressure changes by +0.16 and −0.14 GPa, which is a bulk modulus of 7.5 GPa. Each 1% of volume changes a by 0.50% and c by −0.01%.", "The r²SCAN gap changes by +75 meV when squeezed and by −72 meV when stretched, so dE/d ln V is −3.67 eV and dE/dP is 491.3 meV per GPa.", "The gap stays direct, so the least direct gap has nearly the same slope."]}, "run_times": {"this_property": ["r²SCAN relaxation in a fixed cell, 5 runs (8 atoms, 7×7×7 k-mesh): from 7 s (1 step) to 11 s (4 steps) on 16 vCPUs (AMD EPYC), summing to 40 s.", "r²SCAN single point with band energies, 3 runs (8 atoms, bands at 46 k-points): from 8 s to 11 s (both of those: 98 k-points) on 4 vCPUs (AMD EPYC), summing to 27 s.", "Together these used 12 vCPU-minutes."]}}